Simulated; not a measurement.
{"formula": "ZnInSb2", "space_group": "I-42d", "property": "Mössbauer parameters", "of": {"nucleus": "121Sb"}, "method": {"name": "r²SCAN+rVV10", "program": "dft", "known_error": "In our tests its isomer shifts missed 16 measured ones by 0.5 mm/s on average, and its quadrupole couplings missed 83 measured ones of various elements, three of them Sb's, by 10% in the median."}, "notes": ["The parameters are for atoms at rest. Velocities are for the γ ray of 37.13 keV. The coupling is eQVzz, for the ground level's tabulated quadrupole moment Q of −543 mb (Stone, IAEA, INDC(NDS)-0833, 2021).", "The isomer shift is against InSb, from the density at the nucleus by a straight line that is fitted to the measured shifts of 16 sites. In our tests that line put InSb itself at +0.47 mm/s, and not at zero. How well it ranks similar crystals hasn't been tested.", "Spin–orbit coupling is left out, which can move the gradients at and beside In and Sb. In our tests it moved some heavy elements' by next to nothing, and Bi's in Bi₂Se₃ by over half."], "values": {"sites": {"Sb": {"isomer_shift_mm_per_s": -0.09, "quadrupole_coupling_mm_per_s": 2.98, "Vzz_1e21_V_per_m2": -6.79, "asymmetry": 0.65, "Vzz_axis": "at 32° to its shortest bond (to Zn)"}}}, "structure": {"cell": {"a": 6.223, "c": 12.675}, "sites": [["Zn", "4a", 0, 0, 0], ["In", "4b", 0, 0, 0.5], ["Sb", "8d", 0.2214, 0.25, 0.125]], "relaxed_in": "r²SCAN+rVV10", "starting_structure": "a calculated one from the Alexandria database"}, "ground_state": {"method": "r²SCAN+rVV10", "program": "dft", "energy_above_hull_meV_per_atom": 92, "magnetic_order": "none"}, "notes_on_the_results": {"notes": ["By Löwdin's projections, Sb's valence shell holds 1.65 s and 3.78 p electrons, of which the p orbital along the axis of Vzz holds 1.38 electrons, and the two across it 1.20 each on average. These counts move charge from anions to cations, so they compare only between sites with like neighbours, and to about 0.03 electron. In our tests an imbalance of under 0.2 electron followed the gradient poorly. In a few test crystals an s electron was worth about −19 mm/s of shift, and a p electron +1."]}, "run_times": {"this_property": ["r²SCAN+rVV10 single point with electric field gradients, 2 runs (8 atoms): 20 s (800 k-points) and 45 s (1,600 k-points) on 16 vCPUs (Intel Xeon).", "r²SCAN+rVV10 single point (8 atoms, 392 k-points): 84 s on 4 vCPUs (Intel Xeon).", "Together these used 23 vCPU-minutes."]}}